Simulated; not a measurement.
{"formula": "As2Se3", "space_group": "C2/m", "property": "a dopant's or impurity's charge states, levels and formation energy", "of": {"defect": "Pb on As's site", "site": ["As", "4i", 0.1153, 0, 0.4327]}, "series": ["Guests on As's site in As2Se3 (C2/m)", "Pb on As's site in different crystals"], "results": {"r²SCAN+rVV10": {"method": {"name": "r²SCAN+rVV10 supercell at one k-point, searched from several starting structures in PBEsol, corrected for its size, and set against HSE06's band edges, with the energies of the states that are stable or nearly so from a larger supercell of 100 atoms at four k-points", "program": "VASP 6.6.1 for the supercells and the alignment of the band edges, and our DFT code for the host's permittivities, gap in HSE06 and competing phases, with our own scripts for the search, the relaxations and the size correction", "known_error": "As it's run here, 23 levels of single acceptors were 0.20 eV from measured ones on average, or 48% of their mean depth, and mostly too deep. It gave no value for 1 more, which may be the harder ones. For impurities of all sorts it missed our pass mark in Ge, since it lacked over a fifth of the levels and it often mistook the change from one guest to another: 29 levels were 24% of the gap off on average, and mostly too high. The tests of the method as it's run here weren't blind: the calculation, and our rules for which values count, were refined after results on those cases had been seen, though nothing was fitted to them. With earlier builds and no larger supercell, a blind test missed our pass mark on 15 acceptors, whose depths were 0.20 eV from measured ones on average (75% of the mean depth), and mostly too large. Formation energies were checked only for 8 interstitial 3d metals in Si, and were 0.43 eV (16%) from measured ones on average, and mostly too low.", "formation_energies": "They are VASP's, all shifted by under 0.01 eV, which is our DFT code's difference from it on single points at a charge of −1, each with its own elements. That is because VASP's PAW files here are lighter."}, "values": {"host_band_gap_in_HSE06_eV": 1.06, "stable_charges": [0, -1], "transition_levels": [{"charges": "0/-1", "rests_on": "a hydrogen-like model with r²SCAN's band mass", "above_valence_band_eV": 0.0, "below_conduction_band_eV": 1.06, "kind": "shallow acceptor"}], "formation_energy_with_fermi_level_at_valence_band_top_eV": {"0": 0.65, "-1": 0.65}, "formation_energy_with_fermi_level_in_mid_gap_eV": 0.12, "growth_for_these_energies": {"favours_the_defect": "most", "chemical_potentials_from_elements_at_0_K_eV": {"Pb": -1.33, "As": -0.31}, "in_equilibrium_with": ["elemental Se", "solid PbSe from the Materials Project"]}}, "bader_charges": {"method": "Bader's partition of r²SCAN+rVV10's density in our DFT code, on VASP's structures and spins, in units of e. They are usually much smaller than formal charges.", "by_the_cell's_charge": {"−1": {"guest": 0.89, "atom_that_it_replaces": 0.54, "nearest_neighbours": [{"element": "As", "count": 1, "mean_charge": 0.49, "in_the_perfect_crystal": 0.54}, {"element": "Se", "count": 5, "mean_charge": -0.52, "in_the_perfect_crystal": -0.4}]}}}, "second_code": {"method": "Our DFT code repeated the stable states in r²SCAN+rVV10 as single points on VASP's structures and spins, with its own PAW files and its own energies of the elements. It then searched each for a lower electronic state, with the spin free and the atoms held. The structures, the band edges, any change in a larger supercell and any hydrogen-like estimate are taken from the first calculation, so those aren't checked.", "formation_energy_from_the_elements_in_mid_gap": {"VASP_eV": -0.91, "dft_eV": -0.91, "difference_as_percent": 0.0}, "search_by_charge": {"−1": "It found no state more than 0.05 eV lower."}}}, "HSE06": {"method": {"name": "HSE06 supercell at one k-point, with the atoms relaxed from where r²SCAN+rVV10 left them after a search in PBEsol, and corrected for its size, with r²SCAN+rVV10's changes of energy in a larger supercell of 100 atoms at four k-points", "program": "Our DFT code, after the semilocal runs in VASP 6.6.1, with our own scripts for the search, the relaxations and the size correction", "known_error": "As it's run here, 22 levels of single acceptors were 0.12 eV from measured ones on average, or 29% of their mean depth. It gave no value for 2 more, which may be the harder ones. For impurities of all sorts it missed our pass mark in Ge, since it lacked over a fifth of the levels and it often mistook the change from one guest to another: 30 levels were 24% of the gap off on average, and mostly too high. The tests of the method as it's run here weren't blind: the calculation, and our rules for which values count, were refined after results on those cases had been seen, though nothing was fitted to them."}, "values": {"host_band_gap_eV": 1.02, "stable_charges": [0, -1], "transition_levels": [{"charges": "0/-1", "rests_on": "a hydrogen-like model with r²SCAN's band mass", "above_valence_band_eV": 0.0, "below_conduction_band_eV": 1.02, "kind": "shallow acceptor"}]}}, "DD-RSH-CAM": {"method": {"name": "DD-RSH-CAM supercell at one k-point, with the atoms relaxed from where r²SCAN+rVV10 left them after a search in PBEsol, and corrected for its size, with r²SCAN+rVV10's changes of energy in a larger supercell of 100 atoms at four k-points", "program": "Our DFT code, after the semilocal runs in VASP 6.6.1, with our own scripts for the search, the relaxations and the size correction", "known_error": "As it's run here, 20 levels of single acceptors were 0.53 eV from measured ones on average, or 122% of their mean depth, and mostly too deep. We count that as a miss. It gave no value for 4 more, which may be the harder ones. For impurities of all sorts it missed our pass mark in Ge, since it lacked over a fifth of the levels and it often mistook the change from one guest to another: 30 levels were 23% of the gap off on average, and mostly too high. The tests of the method as it's run here weren't blind: the calculation, and our rules for which values count, were refined after results on those cases had been seen, though nothing was fitted to them."}, "values": {"host_band_gap_eV": 0.94, "stable_charges": [0, -1], "transition_levels": [{"charges": "0/-1", "rests_on": "a hydrogen-like model with r²SCAN's band mass", "above_valence_band_eV": 0.0, "below_conduction_band_eV": 0.94, "kind": "shallow acceptor"}]}}}, "agreement": "The functionals r²SCAN+rVV10, HSE06 and DD-RSH-CAM agree that this defect can turn negative (an acceptor level), and that it is stable at a charge of 0 and −1. A level counts here however deep it is, and needn't dope the crystal. The one level that can be compared is (0/−1): r²SCAN+rVV10, HSE06 and DD-RSH-CAM make it shallow by the same hydrogen-like model, and differ by under 1% of the gap. These results aren't independent: the hybrids start from r²SCAN+rVV10's structures and spins, or from each other's, and try no other charge, and r²SCAN+rVV10 takes HSE06's band edges.", "formation_energy_from_the_elements_in_mid_gap": {"about": "The guest comes from its element at 0 K, and any atom that it replaces returns to its own, so no compound limits their chemical potentials. The Fermi level is in the middle of HSE06's gap, and each method has its own lowest charge there. The elements have r²SCAN's structures and magnetic orders in each method, but for weak moments and moves worth under 0.05 eV, and any change that r²SCAN found in a larger supercell is added in each. Unless it's noted otherwise, the r²SCAN and rev-vdW-DF2 values are VASP's, shifted by our DFT code's difference from it on single points in r²SCAN. The HSE06 value comes from the same code and supercells as its levels, with no dispersion forces. The rev-vdW-DF2 value comes from single points in VASP on r²SCAN's structures and spins, at each charge within 0.5 eV of the lowest in r²SCAN. HSE06's and rev-vdW-DF2's formation energies haven't been checked against measurements.", "r²SCAN+rVV10": {"program": "VASP, shifted towards our DFT code", "charge": -1, "energy_eV": -0.91}, "HSE06": {"program": "our DFT code", "charge": -1, "energy_eV": -0.77, "by_charge_with_fermi_level_at_valence_band_top_eV": {"−1": -0.25}}, "rev-vdW-DF2": {"program": "VASP, shifted towards our DFT code", "charge": -1, "energy_eV": -0.47}, "agreement": {"on_the_sign": "they agree", "spread_eV": 0.44, "spread_as_percent_of_the_mean_size": 61}}, "explaining_quantities": {"about": "These are for the first supercell, and the charges that came out stable, except those whose energy is only an estimate. Each functional relaxes from the last one's structure, and stops once it's predicted to gain under 8 meV more (16 in r²SCAN, after its first step), so distances may be a few hundredths of an Å off its own minimum, or still the last one's. One k-point can split bonds that should be equal, by as much as 6% for a soft centre in a narrow gap, and so a splitting of that size doesn't show a real distortion. A guest's move off its site may be false too. Orbitals are Kohn–Sham ones at the supercell's one k-point, which misses the band edges, and count from that functional's own valence-band top with no correction for the cell's charge, so they aren't transition levels. The nearest atoms needn't all be bonded.", "host_band_edges_on_r²SCAN+rVV10's_structure_with_the_mean_potentials_aligned": {"r²SCAN+rVV10": {"valence_band_top_eV": 0.0, "conduction_band_bottom_eV": 0.74}, "HSE06": {"valence_band_top_eV": -0.15, "conduction_band_bottom_eV": 0.91}}, "host_static_permittivity_in_r²SCAN_principal_values": [13.2, 77.5, 100.7], "r²SCAN+rVV10": {"moments_and_shares": "within VASP's atomic spheres", "nearest_atoms_of_the_replaced_atom_Å": {"Se": [2.4, 2.51, 2.51]}, "by_charge": {"-1": {"nearest_atoms_Å": {"Se": [2.83, 2.92, 2.92, 3.11, 3.11], "As": [3.21]}, "guest_off_its_site_Å": 0.47, "largest_move_of_a_host_atom_Å": 0.26, "the_cell's_moment_μB": 0, "highest_filled_orbital": {"eV": -0.1, "percent_on_the_guest": 0}, "lowest_empty_orbital": {"eV": 1.14, "percent_on_the_guest": 0}}}}, "HSE06": {"moments_and_shares": "Hirshfeld's and Voronoi's, in our DFT code", "nearest_atoms_of_the_replaced_atom_Å": {"Se": [2.38, 2.49, 2.49]}, "by_charge": {"-1": {"nearest_atoms_Å": {"Se": [2.83, 2.92, 2.92, 3.11, 3.11], "As": [3.24]}, "guest_off_its_site_Å": 0.47, "largest_move_of_a_host_atom_Å": 0.29, "the_cell's_moment_μB": 0, "highest_filled_orbital": {"eV": -0.13, "percent_on_the_guest": 0}, "lowest_empty_orbital": {"eV": 1.49, "percent_on_the_guest": 1}}}}, "DD-RSH-CAM": {"moments_and_shares": "Hirshfeld's and Voronoi's, in our DFT code", "nearest_atoms_of_the_replaced_atom_Å": {"Se": [2.39, 2.5, 2.5]}, "by_charge": {"-1": {"nearest_atoms_Å": {"Se": [2.84, 2.93, 2.93, 3.11, 3.11], "As": [3.24]}, "guest_off_its_site_Å": 0.46, "largest_move_of_a_host_atom_Å": 0.29, "the_cell's_moment_μB": 0, "highest_filled_orbital": {"eV": -0.12, "percent_on_the_guest": 0}, "lowest_empty_orbital": {"eV": 1.41, "percent_on_the_guest": 1}}}}}, "structure": {"host": {"relaxed_in": "r²SCAN+rVV10", "relaxed_by": "our DFT code", "cell": {"a": 13.681, "b": 3.733, "c": 9.505, "beta": 94.74}, "sites": [["As", "4i", 0.1153, 0, 0.4327], ["As", "4i", 0.2954, 0, 0.8623], ["Se", "4i", 0.131, 0, 0.966], ["Se", "4i", 0.2728, 0, 0.3345], ["Se", "4i", 0.4666, 0, 0.7111]], "starting_structure": "a measured one from the Crystallography Open Database"}, "defect_in_r²SCAN+rVV10": {"supercell_vectors_Å": [[-0.808, 0.0, 9.471], [6.841, -9.333, 0.016], [6.841, 9.333, 0.016]], "the_16_nearest_atoms_from_the_guest_by_charge_Å": {"-1": [["Se", 2.49, 0.0, -1.35], ["Se", -0.79, -2.09, -1.89], ["Se", -0.79, 2.09, -1.89], ["Se", 1.64, -1.9, 1.84], ["Se", 1.64, 1.9, 1.84], ["As", -3.07, 0.0, 0.93], ["Se", -2.02, 1.87, 2.28], ["Se", -2.02, -1.87, 2.28], ["As", 0.12, 3.79, -0.48], ["As", 0.12, -3.79, -0.48], ["As", 1.7, -1.82, -3.03], ["As", 1.69, 1.82, -3.04], ["As", 3.87, -1.87, 0.95], ["As", 3.87, 1.86, 0.95], ["As", 2.36, 0.0, 3.79], ["Se", 2.43, 3.74, -1.25]]}}}, "notes": {"on all the methods": ["Charges from +1 to −1 were calculated, in a supercell of 50 atoms whose images lie 9.5 Å apart. There, at one mean-value k-point, away from Γ, VASP relaxed 33 defect structures with PBEsol, and then, with r²SCAN+rVV10, the best at each charge that the defect held. A relaxation stops, often at its first step in the second functional, once it is predicted to gain under 4 meV more in the first or 8 meV in the second (16 after its first step), and that gain is counted. One that runs out of steps may have up to 50 meV left. The size correction (after Kumagai and Oba) uses a static permittivity of 13 to 101 by axis. Of the structures in PBEsol, 4 began from random distortions on the reported site, at a charge of −1. Where PBEsol left other forms near the best there, the lowest few were relaxed in r²SCAN+rVV10 too. That stage found no clearly lower state that is counted. Each of two sites of As had its own search through the charges. The numbers here are for the site As1, on which the defect costs least in r²SCAN+rVV10, to within 0.05 eV, at a charge of −1.", "Spin–orbit coupling is left out, and could move a level in the 6p shell of Pb by half an eV or more, though hardly one in its 6s shell.", "The levels on the other site are only for information, and are from r²SCAN+rVV10's energies in the first supercell, counted from HSE06's valence-band top. On As2 it costs 0.56 eV more in mid-gap, and has (0/−1) at 0.14 eV.", "Only the nearest neighbours are listed, so longer bonds may be left out.", "An element's sites are numbered in the order in which the structure lists them.", "Every value leaves out spin–orbit coupling, which in r²SCAN+rVV10 hardly changes the host's gap.", "The host was relaxed with its symmetry kept. On a coarser k-mesh that both codes took, VASP's gap with the supercell's PAW files differs from our DFT code's in HSE06 by −0.013 eV (−1.2%), and in DD-RSH-CAM by +0.009 eV (+0.9%).", "DD-RSH-CAM's share of exact exchange comes from the electronic permittivity in r²SCAN, and wasn't made self-consistent. Fitted to the screening in the random-phase approximation on r²SCAN's bands, its inverse range is 1.22 Å⁻¹.", "The search can still miss a lower structure. In 91 settled defects of a random sample, twelve further random starting structures at each charge that they held lowered the least energy at some Fermi level by over 0.1 eV in 11, in r²SCAN's first supercell. The median of those falls was 0.4 eV (17% of the gap), and the largest 1.9 eV. Counting unstable charges too, 27 of 424 states fell by over 0.1 eV. This record's values include no such further random structures.", "To scale any error here, 0.1 eV is 9.4% of this crystal's gap in HSE06. The tests and other runs of ours that the methods' notes cite mostly used earlier builds of the programs."], "on r²SCAN+rVV10": ["Aligned by the mean electrostatic potential, HSE06's valence-band top lies 0.15 eV below r²SCAN+rVV10's, and its conduction-band bottom 0.17 eV above r²SCAN+rVV10's, whose gap is 0.74 eV with the supercell's settings. Unless it is said below, a deep level stays put while those edges move, so its depth changes by that edge's shift.", "With r²SCAN+rVV10, VASP also relaxed the states that are stable or nearly so in a larger supercell, of 100 atoms whose images lie 13.7 Å apart, and corrected them likewise. That changed their energies by −0.03 eV at −1. In that cell they and the perfect crystal were last relaxed with four k-points in place of one, which by itself changed their energies by up to 0.01 eV. The results include those changes, while the structures are the first cell's. Any other charge takes the change of the nearest one that was repeated. Counting from the valence-band top, the first cell alone gave (0/−1) shallow, under 0.01 eV from the valence-band top by a hydrogen-like model.", "The level (0/−1) is shallow: no deeper state of its hole was found by a search that began in PBEsol, and a hydrogen-like model with a calculated band mass of 0.57 free-electron masses binds it by under 0.01 eV.", "At a charge of −1, it has 5 Se at 2.83 to 3.11 Å and 1 As at 3.21 Å, where As had 5 Se at 2.42 to 3.19 Å, and lies 0.5 Å off the site.", "With the Fermi level less than 0.41 eV below the conduction-band bottom its energy is below zero, so it would form until it had pushed the Fermi level back.", "The chemical potentials rest on energies at 0 K in r²SCAN+rVV10, by our DFT code, of the elements, the host and any competing phases, each relaxed within its symmetry and searched for lower magnetic states in small cells. Those phases were picked from lists of known and predicted crystals by earlier calculations and learned potentials' estimates, so one may have been missed. Unmeasured cells that seem to be only the host with a little of the guest weren't counted."], "on HSE06": ["Our DFT code then relaxed the perfect cell and two of the defect's structures in HSE06, on the same lattice but without dispersion forces. The perfect cell's atoms moved by up to 0.03 Å, which gained 0.09 eV, and the defect's structures were given the same moves beforehand. The valence-band top and the gap of 1.02 eV are HSE06's by our DFT code for the crystal's own cell, whose atoms were relaxed likewise, but on a k-mesh and with its symmetry kept. That narrowed the gap by 0.04 eV.", "At each structure's end our DFT code searched for a lower electronic state, with the net spin free. The atoms were held in that search, so it can miss a state that is lower only once they have moved. For the states that count it found none more than 0.03 eV lower.", "With r²SCAN+rVV10, VASP also relaxed the states that are stable or nearly so in a larger supercell, of 100 atoms whose images lie 13.7 Å apart, and corrected them likewise. That changed their energies by −0.03 eV at −1. In that cell they and the perfect crystal were last relaxed with four k-points in place of one, which by itself changed their energies by up to 0.01 eV. HSE06 wasn't run in that cell, and its energies at those charges are given the same changes. Any other charge takes the change of the nearest one that was repeated.", "As the Fermi level rises through the gap, the defect's charge goes from 0 to −1. (0/−1) is shallow: no deeper state of its hole was found, and a hydrogen-like model with a calculated band mass of 0.57 free-electron masses binds it by under 0.01 eV. No positive state was found to be stable in the gap.", "Counting from the valence-band top, the study from r²SCAN+rVV10's energies, in HSE06's gap of 1.06 eV on r²SCAN's structure, has (0/−1) shallow, under 0.01 eV from the valence-band top by a hydrogen-like model.", "At a charge of −1, it has 5 Se at 2.83 to 3.11 Å and 1 As at 3.24 Å, where As had 5 Se at 2.40 to 3.19 Å, and lies 0.5 Å off the site.", "In HSE06 some of the charge is in a band at a charge of 0, so that state is left out.", "The defect's own relaxation in HSE06 gained 0.03 eV at −1.", "These further numbers aren't settled. A state at a charge of 0 isn't counted, since some of the charge is in a band. If it is counted, then by HSE06's own states, at 0 and −1, (0/−1) lies 0.02 eV above the valence-band top. The energy of so spread a hole depends on the cell. At its one k-point, the perfect crystal's highest filled level lies 0.17 eV below the valence-band top, and the hole gains up to 0.11 eV by exchange with itself.", "A shallow level's depth isn't the hybrid's own, since the model takes the mass and permittivity that the study in r²SCAN used."], "on DD-RSH-CAM": ["Our DFT code then relaxed the perfect cell and two of the defect's structures in DD-RSH-CAM, on the same lattice but without dispersion forces. The perfect cell's atoms moved by up to 0.02 Å, which gained 0.05 eV, and the defect's structures were given the same moves beforehand. The valence-band top and the gap of 0.94 eV are DD-RSH-CAM's by our DFT code for the crystal's own cell, whose atoms were relaxed likewise, but on a k-mesh and with its symmetry kept. That narrowed the gap by 0.02 eV. DD-RSH-CAM's share of exact exchange falls from 100% at short range to 6% at long range, which is the inverse of the crystal's electronic permittivity, and is half way between at 0.4 Å.", "At each structure's end our DFT code searched for a lower electronic state, with the net spin free. The atoms were held in that search, so it can miss a state that is lower only once they have moved. For the states that count it found none more than 0.03 eV lower.", "With r²SCAN+rVV10, VASP also relaxed the states that are stable or nearly so in a larger supercell, of 100 atoms whose images lie 13.7 Å apart, and corrected them likewise. That changed their energies by −0.03 eV at −1. In that cell they and the perfect crystal were last relaxed with four k-points in place of one, which by itself changed their energies by up to 0.01 eV. DD-RSH-CAM wasn't run in that cell, and its energies at those charges are given the same changes. Any other charge takes the change of the nearest one that was repeated.", "As the Fermi level rises through the gap, the defect's charge goes from 0 to −1. (0/−1) is shallow: no deeper state of its hole was found, and a hydrogen-like model with a calculated band mass of 0.57 free-electron masses binds it by under 0.01 eV. No positive state was found to be stable in the gap.", "Counting from the valence-band top, the study from r²SCAN+rVV10's energies, in HSE06's gap of 1.1 eV, has (0/−1) shallow, under 0.01 eV from the valence-band top by a hydrogen-like model.", "At a charge of −1, it has 5 Se at 2.84 to 3.11 Å and 1 As at 3.24 Å, where As had 5 Se at 2.41 to 3.18 Å, and lies 0.5 Å off the site.", "In DD-RSH-CAM some of the charge is in a band at a charge of 0, so that state is left out.", "The defect's own relaxation in DD-RSH-CAM gained 0.02 eV at −1.", "These further numbers aren't settled. A state at a charge of 0 isn't counted, since some of the charge is in a band. If it is counted, then by DD-RSH-CAM's own states, at 0 and −1, (0/−1) lies 0.04 eV above the valence-band top. The energy of so spread a hole depends on the cell. At its one k-point, the perfect crystal's highest filled level lies 0.16 eV below the valence-band top, and the hole gains up to 0.10 eV by exchange with itself.", "A shallow level's depth isn't the hybrid's own, since the model takes the mass and permittivity that the study in r²SCAN used."]}, "run_times": ["HSE06 single point, with a search for lower states, in our DFT code (50 atoms): 231 s on 8 vCPUs (AMD EPYC).", "HSE06 relaxation, with a search for lower states, in our DFT code, 3 runs (50 atoms): 121 to 1,187 s each on 8 vCPUs (AMD EPYC, Intel Xeon).", "HSE06 band edges of the host in our DFT code (10 atoms): 22 s on 16 vCPUs (AMD EPYC).", "HSE06 relaxation of the host's own cell in our DFT code (10 atoms): 69 s on 8 vCPUs (AMD EPYC).", "HSE06 band edges of the host in our DFT code (10 atoms): 39 s on 8 vCPUs (AMD EPYC).", "DD-RSH-CAM single point, with a search for lower states, in our DFT code (50 atoms): 186 s on 8 vCPUs (AMD EPYC).", "DD-RSH-CAM relaxation, with a search for lower states, in our DFT code, 3 runs (50 atoms): 165 to 881 s each on 8 vCPUs (AMD EPYC, Intel Xeon).", "DD-RSH-CAM band edges of the host in our DFT code (10 atoms): 30 s on 16 vCPUs (AMD EPYC).", "DD-RSH-CAM relaxation of the host's own cell in our DFT code (10 atoms): 66 s on 8 vCPUs (AMD EPYC).", "DD-RSH-CAM band edges of the host in our DFT code (10 atoms): 181 s on 8 vCPUs (Intel Xeon).", "HSE06 single point of a reference in our DFT code, 2 runs (1 to 2 atoms): 15 to 28 s each on 8 vCPUs (AMD EPYC).", "r²SCAN+rVV10 single point, with a search for lower states, in our DFT code, 2 runs (50 atoms): 43 to 136 s each on 8 vCPUs (AMD EPYC, Intel Xeon).", "r²SCAN+rVV10 single point of a reference in our DFT code, 2 runs (1 to 2 atoms): 4 to 7 s each on 8 vCPUs (AMD EPYC, Intel Xeon)."]}